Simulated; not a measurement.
{"formula": "CaCu2Si2", "space_group": "I4/mmm", "property": "pair of antisites", "of": {"defect": "Cu and Si on each other's sites", "charge": 0}, "method": {"name": "r²SCAN supercell, relaxed in a fixed cell", "program": "dft", "known_error": "It wasn't checked against measurement; in our tests larger cells changed it by up to 0.52 eV, and may change it by more where the two atoms aren't neighbours or leave their sites."}, "notes": ["Two nearby atoms of unlike elements, from among Ca, Cu and Si, were exchanged in a supercell of 60 atoms that repeats every 9.9 Å, and all atoms were relaxed in the fixed cell."], "structure": {"cell": {"a": 4.035, "c": 9.855}, "sites": [["Ca", "2a", 0, 0, 0], ["Cu", "4d", 0, 0.5, 0.25], ["Si", "4e", 0, 0, 0.3798]], "relaxed_in": "r²SCAN", "starting_structure": "a measured one from the Crystallography Open Database"}, "values": {"energy_to_exchange_two_nearby_atoms_eV": 1.07}, "ground_state": {"method": "r²SCAN", "program": "dft", "energy_above_hull_meV_per_atom": 0, "magnetic_order": "none"}, "notes_on_the_results": {"notes": ["The cheapest pair that stays exchanged is Cu–Si (2.39 Å), whose exchange takes 1.07 eV.", "The mean distance to the atoms that were nearest to each site goes from 2.39 to 2.41 Å with Si on Cu's site (3 Si and 1 Cu) and from 2.38 to 2.43 Å with Cu on Si's site (2 Si and 3 Cu, which end at 2.32 to 2.50 Å).", "A learned potential (PET-OMat) gave DFT its first guesses, and found no other low minimum by pushing the atoms around this pair, leaving aside any in which it goes back. Also relaxed: Ca–Cu (5.14 Å) from its first guess, 3.57 eV higher; Ca–Cu (5.14 Å) from a pushed guess, 3.79 eV higher. Part of that comparison is only on the relaxation's coarser k-points. Ca–Cu (3.18 Å) doesn't count, since on relaxing one of the two atoms goes back to its own site. A further pair was relaxed only with that potential, which puts Ca–Si (3.09 Å) higher, though it can misrank them."]}, "run_times": {"this_property": ["The learned potential PET-OMat, relaxations of a supercell with an antisite pair, 2 runs (60 atoms): 35 s (3 defect positions) and 54 s (1 defect position) on 16 vCPUs (AMD EPYC).", "r²SCAN relaxation in a fixed cell, 6 runs (60 atoms, 18 k-points): from 46 s (4 steps) to 2.9 min (17 steps) on 16 vCPUs (AMD EPYC), summing to 7.1 min.", "r²SCAN single point, 10 runs (60 atoms): from 71 s (18 k-points, spin-polarised) to 5.5 min (175 k-points) on 16 vCPUs, summing to 22 min.", "r²SCAN single point, 2 runs (5 atoms): 13 s (216 k-points) and 72 s (2,100 k-points) on 4 vCPUs (AMD EPYC).", "Together these used 8.2 vCPU-hours.", "Its runs, timed or not, include those on the perfect crystal."]}}